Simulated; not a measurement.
{"formula": "MgGa2S4", "space_group": "C2/c", "property": "relaxed structure and ground state", "method": {"name": "revPBE", "program": "dft", "in_general": "The crystal is relaxed with density functional theory in a plane-wave PAW code, using revPBE, a GGA functional, with spin. DFT starts from a learned potential's guess (PET-MAD or PET-OMat) where that lies near the starting structure, and from the starting structure too where the guess goes far. A few collinear magnetic orders are tried wherever a moment survives, and the relaxation keeps the starting symmetry unless such an order lowers it. All this is at 0 K, for perfectly ordered crystals, without zero-point energy, spin–orbit coupling, a Hubbard U or long-range dispersion forces."}, "structure": {"cell": {"a": 13.273, "b": 23.061, "c": 6.521, "beta": 108.02}, "sites": [["Mg", "4e", 0, 0.0449, 0.25], ["Mg", "4e", 0, 0.2211, 0.25], ["Mg", "4e", 0, 0.8697, 0.25], ["Ga", "8f", 0.1891, 0.2997, 0.8559], ["Ga", "8f", 0.2176, 0.3742, 0.3898], ["Ga", "8f", 0.2232, 0.4596, 0.8919], ["S", "8f", 0.1014, 0.0443, 0.9765], ["S", "8f", 0.104, 0.1343, 0.4775], ["S", "8f", 0.119, 0.3047, 0.4928], ["S", "8f", 0.1288, 0.2185, 0.9978], ["S", "8f", 0.1386, 0.3825, 0.0107], ["S", "8f", 0.1489, 0.4594, 0.5107]], "relaxed_in": "revPBE", "starting_structure": "a calculated one from the Materials Project", "before_relaxation": {"space_group": "C2/c", "cell": {"a": 12.826, "b": 22.622, "c": 6.414, "beta": 108.61}, "sites": [["Mg", "4e", 0, 0.0444, 0.25], ["Mg", "4e", 0, 0.2186, 0.25], ["Mg", "4e", 0, 0.8706, 0.25], ["Ga", "8f", 0.1857, 0.2995, 0.855], ["Ga", "8f", 0.2096, 0.3751, 0.3837], ["Ga", "8f", 0.2137, 0.4597, 0.8844], ["S", "8f", 0.1067, 0.0437, 0.9813], ["S", "8f", 0.1083, 0.1322, 0.481], ["S", "8f", 0.1168, 0.3023, 0.4896], ["S", "8f", 0.1277, 0.2167, 0.9953], ["S", "8f", 0.1288, 0.3819, 0.0024], ["S", "8f", 0.1364, 0.4594, 0.5014]]}}, "values": {"volume_Å3_per_atom": 22.6, "density_g_per_cm3": 3.07, "formation_energy_eV_per_atom": -0.866, "band_gap_eV": 1.98, "least_direct_gap_eV": 1.98, "magnetic_order": "none"}, "notes_on_the_results": {"notes": ["Relaxed MgGa₂S₄: space group C2/c, 42 atoms in the primitive cell, 22.60 Å³ per atom, 3.07 g/cm³", "Neighbours: Mg1 has 6 S (2 at 2.55, 2 at 2.64 and 2 at 2.66 Å) [MgS₆ octahedron, angles 78 to 102°]. Mg2 and Mg3 have 6 S at 2.57 to 2.82 Å [MgS₆ octahedron, angles 80 to 97°]. Ga1, Ga2 and Ga3 have 4 S at 2.22 to 2.40 Å [GaS₄ tetrahedron, angles 98 to 119°]. S1 and S2 have 1 Ga at 2.22 to 2.26 Å and 3 Mg at 2.55 to 2.66 Å. S3 has 2 Ga at 2.26 and 2.30 Å (105° apart) and 1 Mg at 2.68 Å. S4 has 2 Ga at 2.34 Å (82° apart) and 2 Mg at 2.72 and 2.82 Å. S5 and S6 have 3 Ga at 2.35 to 2.40 Å. The shortest Ga–Ga distance is 3.08 Å and Mg–Mg 3.81 Å.", "Formation energy: −0.866 eV per atom, from hcp Mg (space group P6_3/mmc), α-Ga (space group Cmce) and orthorhombic S₈ (space group Fddd).", "Magnetism: no moments survive from a start with parallel spins.", "Band gap (revPBE): 1.98 eV, direct, at Γ."]}, "run_times": {"this_calculation": ["The learned potential PET-MAD, first guess at the structure, which DFT may not use (42 atoms): 14 s on 4 vCPUs (AMD EPYC).", "revPBE single point, 2 runs (42 atoms): 12 s (45 k-points) and 27 s (12 k-points, spin-polarised) on 16 vCPUs (AMD EPYC).", "revPBE relaxation (42 atoms, 12 k-points, 7 steps): 27 s on 16 vCPUs (Intel Xeon).", "revPBE single point with band energies, 2 runs (42 atoms, 12 k-points): 16 s (bands at 6 k-points) and 24 s (bands at 58 k-points) on 16 vCPUs (AMD EPYC).", "Together these used 29 vCPU-minutes."]}}